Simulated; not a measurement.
{"formula": "Ba3La", "space_group": "P-6m2", "property": "magnetic ground state among collinear orders", "method": {"name": "r²SCAN", "program": "dft", "known_error": "On metals with no moment on V to Ni or in an f shell in our tests, it told rightly whether a magnet has a net moment or is an antiferromagnet in 4 of 7, gave moments to 7 of 18 that have no magnetic order, and made weak magnets' moments several times too large. Its competing phases and elements may have used any of our builds. Put on one zero, their energies agreed within 0.13 meV per atom in nine of ten, but about one magnetic run in fifty ended in another state."}, "notes": ["The moments are spins alone, and a site's is that within a sphere whose radius is about 0.4 of its atom's shortest bond.", "A label such as Ba1 counts that element's sites, in the structure's order.", "r²SCAN can give a metal moments that are too large, or that the real one lacks, and can choose the wrong order."], "caution": "Some of these results are doubtful; see the notes after them.", "structure": {"cell": {"a": 4.304, "c": 14.26}, "sites": [["Ba", "1a", 0, 0, 0], ["Ba", "2h", "1/3", "2/3", 0.2666], ["La", "1b", 0, 0, 0.5]], "relaxed_in": "r²SCAN", "starting_structure": "a calculated one from the Alexandria database"}, "values": {"magnetic_order": "antiferromagnetic", "kind_of_order_is_decided_in_this_method": true, "net_moment_μB_per_formula_unit": 0.0, "site_moments_μB": {"Ba1": [0.12, -0.12, 0.0], "Ba2": [0.19, -0.19, 0.09, -0.09], "La": [0.39, -0.39]}}, "ground_state": {"method": "r²SCAN", "program": "dft", "energy_above_hull_meV_per_atom": 98}, "notes_on_the_results": {"notes": ["By their coarse meshes of k-points, the list's energies can be several meV off.", "Spins are parallel out to 12.91 Å, and opposed in half of the La–La pairs at 14.26 Å and in 1/3 at 14.90 Å. The spins form (001) layers 14.3 Å apart, two up and two down.", "This is the lowest state found from seven collinear starts. The list's distances and energies, per La, are from rougher runs with fewer k-points, on the structure relaxed from parallel spins. With the two compared states relaxed and with the full k-points, this state lies 16.6 meV per La below parallel spins. The list leaves out further states, from +61 up.", "In its magnetic order, a distortion shifts atoms by up to 0.03 Å, which is averaged out in the structure that is given."]}}